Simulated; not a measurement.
{"formula": "Cs4RbCa3Br12", "space_group": "Im-3m", "property": "orbital make-up of the electronic states", "method": {"name": "r²SCAN+rVV10, with Löwdin's projections of the states", "program": "our DFT code", "known_error": "In our tests on 61 crystals, our DFT code and VASP agreed within 0.05 eV on a centre and 1 point on a share nine times in ten, but another choice of orbitals often changes a share by 10 to 60% of itself, and typically moves a centre by 0.1 eV, or by 0.3 for an early metal's d and 0.7 for a metal's p."}, "notes": ["Our DFT code projects the states on free atoms' orbitals, made orthogonal by Löwdin's method, and our own script averages over energy, so counts and shares are approximate.", "A shell's centre is the mean energy of the middle 80% of its filled states, over all its element's atoms, and its marks are the means around their 10% and 90% points. Its count includes its share of the bonds, so a formally empty shell has one too.", "Energies are from the Fermi level, and states are counted down to −17 eV. A shell may have gaps between its marks, so its centre is a mean and needn't be a level. Weight in a distant band can pull a mark far out, and the centre too.", "Densities of states are of both spins, and are converged to about 5%, except beside narrow peaks and in dips. Those at the Fermi level are averaged over about 0.1 eV, so beside a steep edge they take in its tail.", "The empty d shells of Cs and Rb aren't projected on, though those of Ca, Sr and Ba are. So the other atoms' figures take in part of that weight, and can read up to about a fifth higher than they would beside one of those three.", "Most metals' empty p shells aren't projected on, so their neighbours' counts and shares take in part of that weight.", "The empty d shell of Ca is projected on for the shares, and not for the counts.", "The d shell of Ca is wide enough to take in part of the neighbours' states, so its weight at the Fermi level can be too high.", "These states are calculated without spin–orbit coupling, which would split Br 4p, Cs 5p and Rb 4p."], "caution": "The crystal's structure or ground state is in some doubt; see the notes after the results.", "structure": {"cell": {"a": 11.621}, "sites": [["Cs", "8c", 0.25, 0.25, 0.25], ["Rb", "2a", 0, 0, 0], ["Ca", "6b", 0, 0.5, 0.5], ["Br", "12d", 0.25, 0, 0.5], ["Br", "12e", 0.2653, 0, 0]], "relaxed_in": "r²SCAN+rVV10", "starting_structure": "a calculated one from the Alexandria database"}, "values": {"filled_shells": {"Cs 5p": {"electrons_per_atom": 6.0, "centre_eV": -6.65, "lower_mark_eV": -6.7, "upper_mark_eV": -6.6}, "Rb 4p": {"electrons_per_atom": 6.0, "centre_eV": -8.24, "lower_mark_eV": -8.3, "upper_mark_eV": -7.8}, "Br 4p": {"electrons_per_atom": 5.7, "centre_eV": -0.84, "lower_mark_eV": -1.7, "upper_mark_eV": -0.2}}, "states_at_the_fermi_level_per_eV_per_atom": 0.77, "mean_states_per_eV_per_atom_in_ranges_from_the_fermi_level": {"−1.5 to 0 eV": 2.01, "−0.3 to 0 eV": 2.3, "0 to 0.3 eV": 0.17, "0 to 1.5 eV": 0.034}, "shares_at_the_fermi_level_percent": {"Br 4p": 99}, "states_at_the_fermi_level_per_eV_per_atom_of_its_element": {"Ca 3d": 0.011, "Br 4p": 1.28}}, "ground_state": {"method": "r²SCAN+rVV10", "program": "our DFT code", "energy_above_hull_meV_per_atom": 97, "magnetic_order": "none"}, "notes_on_the_results": {"notes": ["Within 1.5 eV of the Fermi level the density of states, per eV and atom and averaged over about 0.1 eV, is highest (2.92) at −0.25 eV. It stays above half of that from −1.23 to −0.08 eV. Within 1.5 eV of the Fermi level it is lowest (0.000) at the upper end of that range.", "The remaining notes are on the crystal's structure and ground state.", "The ground state's Fermi level lies less than 0.1 eV below a gap of about 5.0 eV, with 1 hole between them for every 20 atoms. A functional without exact exchange, or a high symmetry, can spread out a carrier that the real crystal traps.", "In our runs, under 1% of the halogen-rich crystals that began from a measured structure were metals without moments. So the real crystal may distort, split its valences or take moments, and have a gap, though HSE06 seldom opened one in such a metal's own structure."]}, "run_times": {"this_property": ["Our DFT code, r²SCAN+rVV10 single point with density of states, 2 runs (20 atoms, 5×5×5 k-mesh, 8×8×8 k-mesh for the density of states): 20 to 23 s each on 16 vCPUs (AMD EPYC).", "Of these, the runs added for the analysis of the shells (methods run: r²SCAN+rVV10) used 6.1 vCPU-minutes.", "Of these, the runs added for the analysis of the Fermi level (methods run: r²SCAN+rVV10) used 5.3 vCPU-minutes.", "A calculation may also rest on runs that weren't added for it."]}}